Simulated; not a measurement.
{"formula": "Ba2Ge3Si", "space_group": "Fmmm", "property": "relaxed structure and formation energy", "method": {"name": "r²SCAN", "program": "dft", "known_error": "On alloys and other crystals with few anions or none in our tests, it missed measured formation enthalpies by 0.05 eV per atom and volumes by 1.5% on average. Its competing phases and elements may have used any of our builds. Put on one zero, their energies agreed within 0.13 meV per atom in nine of ten, but about one magnetic run in fifty ended in another state."}, "notes": ["A learned potential took the relaxation's first steps, and DFT finished it. No distortion of lower symmetry was looked for, except any that an order of spins or orbitals brings, so the crystal may be unstable against one.", "The hull is built from a list of measured and predicted phases of these elements, in the same method. Most of those were relaxed by a learned potential and then loosely by DFT, which in a few left the potential's cell as it was.", "The states at the Fermi level are averaged over about 0.1 eV.", "A label such as Ba1 counts that element's sites, in the structure's order.", "The formation energy is relative to bcc Ba, diamond Ge and diamond Si.", "Our list of phases has no other structure of this formula, so none was compared."], "caution": "Some of these results are doubtful; see the notes after them.", "values": {"formation_energy_eV_per_atom": -0.502, "energy_above_hull_meV_per_atom": 85, "cohesive_energy_eV_per_atom": 3.9, "band_gap_eV": 0.0, "states_at_fermi_level_per_eV_per_atom": 0.37, "unenhanced_sommerfeld_coefficient_mJ_per_K2_per_mol_of_atoms": 0.87, "density_g_per_cm3": 5.15, "volume_Å3_per_atom": 27.98, "magnetic_order": "none", "dimensions_of_bonding": 3, "is_polar": false, "nearest_neighbours_Å": {"Ge–Si": 2.42, "Ba–Ge": 3.49}, "neighbours": {"Ba1": "8 Ge (4 at 3.49 and 4 at 3.53 Å) and 4 Si at 3.58 Å", "Ba2": "10 Ge (2 at 3.52, 4 at 3.55 and 4 at 3.62 Å) and 2 Si at 3.55 Å", "Ge1": "1 Si at 2.45 Å, 2 Ge at 2.76 Å and 6 Ba (2 at 3.52 and 4 at 3.53 Å)", "Ge2": "1 Si at 2.42 Å, 2 Ge at 2.60 and 2.76 Å and 6 Ba (2 at 3.49, 2 at 3.55 and 2 at 3.62 Å)", "Si": "3 Ge (2 at 2.42 and 1 at 2.45 Å) and 6 Ba (2 at 3.55 and 4 at 3.58 Å)"}, "lowest_mixture_of_other_formulas": [{"formula": "BaGe2", "space_group": "Pnma", "share_of_atoms": 0.75, "formation_energy_eV_per_atom": -0.631, "structure_is_from": "the Materials Project"}, {"formula": "BaSi2", "space_group": "Pnma", "share_of_atoms": 0.25, "formation_energy_eV_per_atom": -0.456, "structure_is_from": "the Materials Project"}], "energy_above_that_mixture_meV_per_atom": 85}, "structure": {"cell": {"a": 9.084, "b": 9.79, "c": 15.1}, "sites": [["Ba", "8f", 0.25, 0.25, 0.25], ["Ba", "8h", 0, 0.2405, 0], ["Ge", "8i", 0, 0, 0.1735], ["Ge", "16n", 0.2328, 0, 0.414], ["Si", "8i", 0, 0, 0.3355]], "relaxed_in": "r²SCAN", "before_relaxation": {"source": "a calculated one from the Alexandria database", "space_group": "Fmmm", "cell": {"a": 9.136, "b": 9.772, "c": 15.333}, "sites": [["Ba", "8f", 0.25, 0.25, 0.25], ["Ba", "8h", 0, 0.2426, 0], ["Ge", "8i", 0, 0, 0.1733], ["Ge", "16n", 0.2349, 0, 0.4136], ["Si", "8i", 0, 0, 0.3351]]}}, "notes_on_the_results": {"notes": ["In a separate calculation of its elastic constants at 0 K, a strain lowered the structure's energy, so it came out mechanically unstable. These values are for it undistorted.", "No moments survive from a start with parallel spins."]}, "run_times": {"relaxation_and_ground_state": ["The learned potential PET-MAD, first guess at the structure, which DFT may not use (12 atoms): 16 s on 4 vCPUs (AMD EPYC).", "r²SCAN single point, 3 runs (12 atoms): from 13 s (96 k-points, light settings) to 25 s (96 k-points, spin-polarised, light settings) on 4 vCPUs (AMD EPYC), summing to 53 s.", "r²SCAN single point (12 atoms, 288 k-points): 11 s on 16 vCPUs (AMD EPYC).", "r²SCAN relaxation, 2 runs (12 atoms): 16 s (128 k-points, 6 steps) and 28 s (288 k-points, 8 steps) on 16 vCPUs (AMD EPYC).", "r²SCAN single point with band energies (12 atoms, 147 k-points, bands at 110 k-points): 14 s on 16 vCPUs (AMD EPYC).", "Together these used 23 vCPU-minutes."]}}